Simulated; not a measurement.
{"formula": "Y3Rh9Sn3P2", "space_group": "P-62m", "property": "Mössbauer parameters", "of": {"nucleus": "119Sn"}, "method": {"name": "r²SCAN", "program": "dft", "known_error": "In our tests its isomer shifts missed 27 measured ones by 0.12 mm/s on average, and its splittings were typically a quarter off, and too large for tin(II)."}, "notes": ["The parameters are for atoms at rest. Velocities are for the γ ray of 23.87 keV. The splitting has the sign of eQVzz, for the excited level's tabulated quadrupole moment Q of −132 mb (Stone, IAEA, INDC(NDS)-0833, 2021).", "The isomer shift is against CaSnO₃ or SnO₂, from the density at the nucleus by a straight line that is fitted to the measured shifts of 27 sites. How well it ranks similar crystals hasn't been tested.", "Spin–orbit coupling is left out, which can move the gradients at and beside Sn. In our tests it moved some heavy elements' by next to nothing, and Bi's in Bi₂Se₃ by over half."], "values": {"sites": {"Sn": {"isomer_shift_mm_per_s": 1.45, "quadrupole_splitting_mm_per_s": -0.17, "Vzz_1e21_V_per_m2": 1.96, "asymmetry": 0.53, "Vzz_axis": "along c"}}}, "structure": {"cell": {"a": 9.664, "c": 3.531}, "sites": [["Y", "3f", 0.3988, 0, 0], ["Rh", "3g", 0.1652, 0, 0.5], ["Rh", "6k", 0.1858, 0.6997, 0.5], ["Sn", "3f", 0.76, 0, 0], ["P", "2c", "1/3", "2/3", 0]], "relaxed_in": "r²SCAN", "starting_structure": "a guess, made by putting other elements into another crystal's structure, and relaxing or resizing it with learned potentials"}, "ground_state": {"method": "r²SCAN", "program": "dft", "energy_above_hull_meV_per_atom": 0, "magnetic_order": "none"}, "notes_on_the_results": {"notes": ["By Löwdin's projections, Sn's valence shell holds 1.30 s and 2.79 p electrons, of which the p orbital along the axis of Vzz holds 0.88 electrons, and the two across it 0.95 each on average. These counts move charge from anions to cations, so they compare only between sites with like neighbours, and to about 0.03 electron. In our tests an imbalance of under 0.2 electron followed the gradient poorly. In a few test crystals an s electron was worth about +3.6 mm/s of shift, and a p electron −0.4."]}, "run_times": {"this_property": ["r²SCAN single point with electric field gradients (17 atoms, 882 k-points): 18 s on 16 vCPUs (AMD EPYC).", "r²SCAN single point with electric field gradients (17 atoms, 350 k-points): 35 s on 4 vCPUs (AMD EPYC).", "r²SCAN single point (17 atoms, 350 k-points): 1.9 min on 4 vCPUs (Intel Xeon).", "Together these used 15 vCPU-minutes."]}}